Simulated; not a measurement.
{"formula": "Ti4Mn2Ga5", "space_group": "P2/m", "property": "electric field gradients and quadrupole couplings", "method": {"name": "r²SCAN", "program": "dft", "known_error": "In our tests on 74 crystals, none a known magnet or with a U, 83 quadrupole couplings lay typically 10% from the measured ones, but small ones can be far off, and in four salts with nearly degenerate d orbitals Fe's Mössbauer splittings were mostly 1.6 to 3 times too large."}, "notes": ["The gradients are for atoms at rest. Vzz is the tensor's principal value of largest size. A coupling is the size of eQVzz/h, for the isotope's tabulated quadrupole moment Q (Stone, IAEA, INDC(NDS)-0833, 2021). A site's number counts its element's sites in the structure's order.", "The gradients are those of the magnetic state, whose order, uneven filling of the orbitals or slight distortion can give a site a gradient or an asymmetry that the structure's symmetry forbids. Where it makes a site's atoms differ, the largest is given. An NQR line leaves out the hyperfine field of that order, which would split it.", "The remaining notes are on the crystal's structure and ground state.", "r²SCAN can give a metal moments that are too large, or that the real one lacks, and can choose the wrong order."], "caution": "Some of these results are doubtful; see the notes after them.", "values": {"sites": {"Ti1": {"Vzz_1e21_V_per_m2": 3.11, "asymmetry": 0.84, "isotope": "49Ti", "quadrupole_coupling_size_MHz": 18.6, "highest_NQR_line_MHz": 3.68}, "Ti2": {"Vzz_1e21_V_per_m2": -2.73, "asymmetry": 0.0, "isotope": "49Ti", "quadrupole_coupling_size_MHz": 16.3, "highest_NQR_line_MHz": 3.49}, "Mn": {"Vzz_1e21_V_per_m2": 1.9, "asymmetry": 0.54, "isotope": "55Mn", "quadrupole_coupling_size_MHz": 15.1, "highest_NQR_line_MHz": 4.32}, "Ga1": {"Vzz_1e21_V_per_m2": -8.47, "asymmetry": 0.49, "Vzz_axis": "at 59° to its shortest bond (to Ga)", "isotope": "69Ga", "quadrupole_coupling_size_MHz": 35.0, "highest_NQR_line_MHz": 18.2}, "Ga2": {"Vzz_1e21_V_per_m2": -5.97, "asymmetry": 0.75, "Vzz_axis": "at 48° to its shortest bond (to Mn)", "isotope": "69Ga", "quadrupole_coupling_size_MHz": 24.7, "highest_NQR_line_MHz": 13.5}, "Ga3": {"Vzz_1e21_V_per_m2": -5.65, "asymmetry": 0.69, "Vzz_axis": "along c", "isotope": "69Ga", "quadrupole_coupling_size_MHz": 23.4, "highest_NQR_line_MHz": 12.6}}}, "structure": {"cell": {"a": 6.831, "b": 2.824, "c": 8.924, "beta": 95.25}, "sites": [["Ti", "2m", 0.2046, 0, 0.5585], ["Ti", "2m", 0.3388, 0, 0.1091], ["Mn", "2n", 0.4455, 0.5, 0.3699], ["Ga", "1b", 0, 0.5, 0], ["Ga", "2n", 0.0769, 0.5, 0.2959], ["Ga", "2n", 0.31, 0.5, 0.8342]], "relaxed_in": "r²SCAN", "starting_structure": "a calculated one from the Alexandria database"}, "ground_state": {"method": "r²SCAN", "program": "dft", "energy_above_hull_meV_per_atom": 120, "magnetic_order": "antiferromagnetic"}, "notes_on_the_results": {"notes": ["By Löwdin's projections, Ga1's p orbital along the axis of Vzz holds 0.91 electrons, and the two across it 0.68 each on average; Ga2's p orbital along the axis of Vzz holds 0.96 electrons, and the two across it 0.78 each on average; Ga3's p orbital along the axis of Vzz holds 0.95 electrons, and the two across it 0.77 each on average. These counts move charge from anions to cations, so they compare only between sites with like neighbours, and to about 0.03 electron. In our tests such counts followed large changes of a gradient, but not always those of about 10%.", "At Ti1, Ti2 and Mn, a coarser mesh of k-points may change the gradient by up to a quarter, or by 0.04 × 10²¹ V/m² where it is small.", "Where the asymmetry is near 1, Vzz's sign and axis say little.", "The remaining notes are on the crystal's structure and ground state.", "The crystal's relaxation moved far from the starting structure.", "Against the structure on which the magnetic orders were first compared, the lowest one's relaxation strains the crystal by up to 1.1% and shifts atoms by up to 0.08 Å."]}, "run_times": {"this_property": ["r²SCAN single point with electric field gradients, 2 runs (22 atoms, spin-polarised): 88 s (288 k-points) and 2.9 min (576 k-points) on 16 vCPUs (Intel Xeon).", "r²SCAN single point (22 atoms, 320 k-points, spin-polarised): 2.7 min on 16 vCPUs (Intel Xeon).", "Together these used 1.9 vCPU-hours."]}}